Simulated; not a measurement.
{"formula": "SrNb2O6", "space_group": "P2_1/c", "property": "orbital make-up of the electronic states", "method": {"name": "r²SCAN, with Löwdin's projections of the states", "program": "our DFT code", "known_error": "In our tests on 61 crystals, our DFT code and VASP agreed within 0.05 eV on a centre and 1 point on a share nine times in ten, but another choice of orbitals often changes a share by 10 to 60% of itself, and typically moves a centre by 0.1 eV, or by 0.3 for an early metal's d and 0.7 for a metal's p."}, "notes": ["Our DFT code projects the states on free atoms' orbitals, made orthogonal by Löwdin's method, and our own script averages over energy, so counts and shares are approximate.", "A shell's centre is the mean energy of the middle 80% of its filled states, over all its element's atoms, and its marks are the means around their 10% and 90% points. Its count includes its share of the bonds, so a formally empty shell has one too.", "What a shell has below the lowest energy that is counted, as in the 2s bands of N, O and F, is left out, so its count can be short.", "Energies are from the valence-band top, and states are counted down to −12 eV. A shell may have gaps between its marks, so its centre is a mean and needn't be a level. Weight in a distant band can pull a mark far out, and the centre too.", "The shares of the highest filled and the lowest empty state are means over any states that are degenerate with them. Those within 0.3 eV can differ, since a flatter band nearby can outweigh that state.", "The rest of the states lies in shells that aren't named, such as most elements' outer s, or in no orbital, as between the atoms. Most metals' empty p shells aren't projected on, so their neighbours' counts and shares take in part of that weight.", "The empty d shell of Sr is projected on for the shares, and not for the counts.", "The d shell of Sr is wide enough to take in part of the neighbours' states, so its weight in the filled states can be too high.", "The remaining notes are on the crystal's structure and ground state.", "In a wide-gap oxide of Ti, V, Nb, Ta, Mo or W, the gap in r²SCAN is typically 0 to 15% below the measured edge of absorption, by our tests."], "structure": {"cell": {"a": 7.717, "b": 5.601, "c": 11.046, "beta": 90.32}, "sites": [["Sr", "4e", 0.2499, 0.0352, 0.0391], ["Nb", "4e", 0.0122, 0.5258, 0.144], ["Nb", "4e", 0.4764, 0.0336, 0.3573], ["O", "4e", 0.0336, 0.7187, 0.9743], ["O", "4e", 0.0483, 0.6373, 0.712], ["O", "4e", 0.2486, 0.1408, 0.3711], ["O", "4e", 0.2508, 0.0328, 0.6462], ["O", "4e", 0.4491, 0.6421, 0.7129], ["O", "4e", 0.4668, 0.7195, 0.9743]], "relaxed_in": "r²SCAN", "starting_structure": "a measured one from the Crystallography Open Database"}, "values": {"filled_shells": {"Nb 4d": {"electrons_per_atom": 2.5, "centre_eV": -3.29, "lower_mark_eV": -4.5, "upper_mark_eV": -1.5}, "O 2p": {"electrons_per_atom": 4.9, "centre_eV": -1.9, "lower_mark_eV": -4.0, "upper_mark_eV": -0.4}}, "shares_within_0.3_eV_of_the_valence_band_top_percent": {"O 2p": 96, "Sr 4d": 1, "Nb 4d": 1, "the rest": 2}, "shares_within_0.3_eV_of_the_conduction_band_bottom_percent": {"Nb 4d": 85, "O 2p": 12, "Sr 4d": 1, "the rest": 2}, "shares_of_the_highest_filled_state_percent": {"O 2p": 97, "Sr 4d": 1, "Nb 4d": 1, "the rest": 1}, "shares_of_the_lowest_empty_state_percent": {"Nb 4d": 87, "O 2p": 11, "Sr 4d": 1, "the rest": 1}}, "ground_state": {"method": "r²SCAN", "program": "our DFT code", "energy_above_hull_meV_per_atom": 0, "magnetic_order": "none"}, "run_times": {"this_property": ["Our DFT code, r²SCAN single point with density of states, 2 runs (36 atoms, 60 k-points, 350-point k-mesh for the density of states): 87 to 92 s each on 16 vCPUs (AMD EPYC).", "Of these, the runs added for the analysis of the shells used 23 vCPU-minutes.", "Of these, the runs added for the analysis of the band edges used 25 vCPU-minutes."]}}